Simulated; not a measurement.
{"formula": "Na2B29", "space_group": "Imm2", "property": "orbital make-up of the electronic states", "method": {"name": "r²SCAN, with Löwdin's projections of the states", "program": "our DFT code", "known_error": "In our tests on 61 crystals, our DFT code and VASP agreed within 0.05 eV on a centre and 1 point on a share nine times in ten, but another choice of orbitals often changes a share by 10 to 60% of itself, and typically moves a centre by 0.1 eV, or by 0.3 for an early metal's d and 0.7 for a metal's p."}, "notes": ["Our DFT code projects the states on free atoms' orbitals, made orthogonal by Löwdin's method, and our own script averages over energy, so counts and shares are approximate.", "A shell's centre is the mean energy of the middle 80% of its filled states, over all its element's atoms, and its marks are the means around their 10% and 90% points. Its count includes its share of the bonds, so a formally empty shell has one too.", "Energies are from the Fermi level, and states are counted down to −17 eV. A shell may have gaps between its marks, so its centre is a mean and needn't be a level. Weight in a distant band can pull a mark far out, and the centre too.", "Densities of states are of both spins, and are converged to about 5%, except beside narrow peaks and in dips. Those at the Fermi level are averaged over about 0.1 eV, so beside a steep edge they take in its tail.", "The rest of the states lies in shells that aren't named, such as most elements' outer s, or in no orbital, as between the atoms. Most metals' empty p shells aren't projected on, so their neighbours' counts and shares take in part of that weight."], "values": {"filled_shells": {"B 2p": {"electrons_per_atom": 2.3, "centre_eV": -4.51, "lower_mark_eV": -10.7, "upper_mark_eV": -1.0}}, "states_at_the_fermi_level_per_eV_per_atom": 0.099, "mean_states_per_eV_per_atom_in_ranges_from_the_fermi_level": {"−1.5 to 0 eV": 0.27, "−0.3 to 0 eV": 0.15, "0 to 0.3 eV": 0.071, "0 to 1.5 eV": 0.043}, "shares_at_the_fermi_level_percent": {"B 2p": 94, "the rest": 6}, "states_at_the_fermi_level_per_eV_per_atom_of_its_element": {"B 2p": 0.1}}, "structure": {"cell": {"a": 5.809, "b": 10.323, "c": 8.309}, "sites": [["Na", "2a", 0, 0, 0], ["Na", "2b", 0, 0.5, 0.3045], ["B", "2a", 0, 0, 0.4158], ["B", "4d", 0, 0.0838, 0.7005], ["B", "4d", 0, 0.1013, 0.2719], ["B", "4d", 0, 0.1536, 0.5022], ["B", "4d", 0, 0.3463, 0.8242], ["B", "4d", 0, 0.3712, 0.0269], ["B", "4d", 0, 0.416, 0.6234], ["B", "8e", 0.1603, 0.3033, 0.4958], ["B", "8e", 0.1616, 0.1964, 0.8241], ["B", "8e", 0.2471, 0.169, 0.6201], ["B", "8e", 0.2467, 0.3293, 0.7002]], "relaxed_in": "r²SCAN", "starting_structure": "a measured one from the Crystallography Open Database"}, "ground_state": {"method": "r²SCAN", "program": "our DFT code", "energy_above_hull_meV_per_atom": 60, "magnetic_order": "none"}, "notes_on_the_results": {"notes": ["Within 1.5 eV of the Fermi level the density of states, per eV and atom and averaged over about 0.1 eV, is highest (0.40) at −1.20 eV. Within 1.5 eV of the Fermi level it is lowest (0.016) at +0.75 eV.", "The remaining notes are on the crystal's structure and ground state.", "The crystal's relaxation began in space group Cm with 31 atoms in the primitive cell, and ended within 0.03 Å of the higher symmetry of space group Imm2."]}, "run_times": {"this_property": ["Our DFT code, r²SCAN single point with density of states (31 atoms, 288 k-points, 1,400-point k-mesh for the density of states): 1.9 min on 16 vCPUs (AMD EPYC)."]}}